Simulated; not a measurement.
{"formula": "CrNi2Cu", "space_group": "P4/mmm", "property": "plasma frequency and Fermi velocity", "method": {"name": "r²SCAN", "program": "The DFT code and BoltzTraP2 26.3.1", "known_error": "In our tests on 28 metals, its plasma frequencies missed the measured ones by 13% in the median and were mostly too high, most of all in the magnets Fe and FeSn, at 1.7 and 2.6 times the measured."}, "notes": ["BoltzTraP2 interpolated the bands from 525 irreducible k-points. The sums over the Fermi surface are at 300 K, without spin–orbit coupling. The plasma frequency is Drude's, unscreened. All electrons are taken to have one mean free path λ, which isn't calculated. Correlations that make electrons heavier are left out.", "These are the figures of the magnetic order that is given, and can change much with that order.", "The remaining notes are on the crystal's structure and ground state.", "r²SCAN puts the magnetic metals Cr, Fe and Co too low in energy beside many of their compounds, so one that has been made can seem unstable, most of all where that element is among its competing phases.", "r²SCAN can give a metal moments that are too large, or that the real one lacks, and can choose the wrong order."], "values": {"plasma_frequency_eV": 3.14, "rms_fermi_velocity_1e5_m_per_s": 2.74, "resistivity_times_mean_free_path_1e-16_ohm_m2": 15.8, "lowest_plasma_frequency_eV": 2.77, "highest_plasma_frequency_eV": 3.32, "resistivity_times_mean_free_path_along_best_axis_1e-16_ohm_m2": 13.8, "resistivity_times_mean_free_path_along_worst_axis_1e-16_ohm_m2": 22.3}, "structure": {"cell": {"a": 2.527, "c": 7.029}, "sites": [["Cr", "1a", 0, 0, 0], ["Ni", "2h", 0.5, 0.5, 0.2534], ["Cu", "1b", 0, 0, 0.5]], "relaxed_in": "r²SCAN", "starting_structure": "a calculated one from the Alexandria database"}, "ground_state": {"method": "r²SCAN", "program": "dft", "energy_above_hull_meV_per_atom": 23, "magnetic_order": "antiferromagnetic"}, "notes_on_the_results": {"notes": ["The plasma frequency is 3.32 eV in the ab plane and 2.77 along c, with a root mean square of 3.14. On their own k-mesh, these sums have 0.56 states per eV and atom at the Fermi level.", "The resistivity times λ is 13.8 × 10⁻¹⁶ Ω m² in the ab plane and 22.3 along c, with a harmonic mean of 15.8."]}, "run_times": {"this_property": ["r²SCAN single point with band energies, 5 runs (8 atoms, 1,125 k-points, spin-polarised): from 9 s (bands at 87 k-points) to 33 s (bands at 525 k-points) on 16 vCPUs (AMD EPYC), summing to 1.8 min.", "BoltzTraP2, band interpolation and Boltzmann transport, 3 runs (8 atoms, 16 bands): from 7 s (87 irreducible k-points) to 9 s (525 irreducible k-points) on 4 vCPUs (AMD EPYC), summing to 23 s.", "Together these used 30 vCPU-minutes."]}}